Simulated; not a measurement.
{"formula": "K2Sn3Cl8", "space_group": "C2/m", "property": "refractive index and optical absorption", "method": {"name": "r²SCAN+rVV10 by independent particles, moved to HSE06's gap, without excitons, local fields, phonons or spin–orbit coupling", "program": "dft", "known_error": "In our tests on 54 crystals with direct gaps over 1.2 eV, it missed the refractive index measured below the gap by 3% on average, while Abbe numbers were about a quarter too high, and absorption near the edge was often only half the measured."}, "notes": ["The onsets share the error of HSE06's gap. In our tests on 31 oxides and halides of Zn, Cd, Ga, In, Ge, Sn or Sb, HSE06's gap was nearly always narrower than the measured one, by 0.55 eV on average.", "Coordinates of k are in the reciprocal axes of the conventional cell.", "The remaining notes are on the crystal's structure and ground state.", "The gap of a halide in r²SCAN+rVV10 is typically 25 to 35% too narrow, by our tests."], "caution": "Some of these results are doubtful; see the notes after them.", "structure": {"cell": {"a": 15.206, "b": 7.679, "c": 7.366, "beta": 108.58}, "sites": [["K", "4i", 0.2653, 0, 0.8119], ["Sn", "2a", 0, 0, 0], ["Sn", "4h", 0, 0.2388, 0.5], ["Cl", "4i", 0.1354, 0, 0.3718], ["Cl", "4i", 0.3991, 0, 0.5668], ["Cl", "8j", 0.112, 0.2465, 0.8836]], "relaxed_in": "r²SCAN+rVV10", "starting_structure": "a calculated one from the Alexandria database"}, "values": {"refractive_index_at_long_wavelengths": 1.92, "electronic_permittivity": 3.71, "refractive_index_at_589_nm": 2.0, "refractive_index_at_589_nm_by_polarisation": {"at 7° from a": 1.99, "along b": 2.01, "nearly perpendicular to the ab plane": 2.01}, "birefringence_at_long_wavelengths": 0.02, "birefringence_at_589_nm": 0.021, "abbe_number": 17, "onset_of_direct_absorption_at_1_per_μm_eV": 3.85, "onset_above_band_gap_eV": 0.1, "onset_of_direct_absorption_at_10_per_μm_eV": 4.19, "direct_absorption_at_589_nm_per_μm": 0, "efficiency_of_an_ideal_solar_cell_0.5_μm_thick_by_direct_absorption_percent": 0.2}, "ground_state": {"method": "r²SCAN+rVV10", "program": "dft", "energy_above_hull_meV_per_atom": 74, "magnetic_order": "none"}, "notes_on_the_results": {"notes": ["Every transition is moved up by 0.57 eV, which makes the least direct gap 3.83 eV, as in HSE06. The band gap in HSE06 is 3.75 eV, and without phonons nothing is absorbed between the two.", "The transition across r²SCAN+rVV10's least direct gap, at the zone-boundary point k = (0.5, 0.5, −0.5), is weak: its Kane energy 2|p|²/m is 0.13 eV, as a mean over polarisations. The first transition at that point whose mean Kane energy is 1 eV or more lies 0.41 eV higher.", "Some polarisation reaches 1 per μm at 3.83 eV, and at 4.24 eV all of them do, a spread of 0.40 eV. The first polarisation lies at 39° from a and the last at 27° from c, 83° apart.", "Up to 11 eV, the mean ε₂, smoothed by 0.1 eV, has 5 peaks, of which the lowest in energy and the most prominent are 3.0 at 4.4 eV, 3.4 at 4.9 eV, 6.4 at 5.9 eV and 4.2 at 7.7 eV.", "Spin–orbit coupling, which is left out, narrows the least direct gap by 0.05 eV, and may move the onsets by as much.", "The remaining notes are on the crystal's structure and ground state.", "The crystal's relaxation moved far from the starting structure."]}, "run_times": {"this_property": ["HSE06 single point with band energies (13 atoms, 16 k-points, bands at 5 k-points): 25 s on 16 vCPUs (Intel Xeon).", "r²SCAN+rVV10 single point with independent-particle optics (13 atoms, 48 k-points, 129 bands, k·p interpolation between the k-points): 81 s on 4 vCPUs (Intel Xeon).", "r²SCAN+rVV10 single point with independent-particle optics (13 atoms, 48 k-points, 1 k-point for the optics, 30 empty bands): 60 s on 4 vCPUs (Intel Xeon).", "Together these used 16 vCPU-minutes."]}}